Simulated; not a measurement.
{"formula": "Ba3Sr3As4P2", "space_group": "P-62m", "property": "band gap under pressure", "method": {"name": "r²SCAN+rVV10, from cells of slightly less and more volume with the shape and atoms relaxed, at 0 K", "program": "dft", "known_error": "In our tests of r²SCAN on nine mostly stiff crystals without moments, the gap's dE/d ln V was on average 1.0 eV from the measured one and its dE/dP 7 meV per GPa, though a soft crystal's error per GPa can be many times that."}, "caution": "Some of these results are doubtful; see the notes after them.", "values": {"gap_slope_with_pressure_meV_per_GPa": 6.7, "gap_slope_with_log_volume_eV": -0.28, "least_direct_gap_slope_with_log_volume_eV": 0.56, "hydrostatic_bulk_modulus_GPa": 42.4}, "structure": {"cell": {"a": 8.37, "c": 6.387}, "sites": [["Ba", "3f", 0.3568, 0, 0], ["Sr", "3g", 0.6979, 0, 0.5], ["As", "4h", "1/3", "2/3", 0.3048], ["P", "2e", 0, 0, 0.1809]], "relaxed_in": "r²SCAN+rVV10", "starting_structure": "a calculated one from the Open Quantum Materials Database"}, "ground_state": {"method": "r²SCAN+rVV10", "program": "dft", "energy_above_hull_meV_per_atom": 19, "band_gap_eV": 0.58, "magnetic_order": "none"}, "notes_on_the_results": {"notes": ["With 2% less and more volume (steps of 0.02 in ln V), and the shape and atoms relaxed, the pressure changes by +0.89 and −0.81 GPa, which is a bulk modulus of 42.4 GPa. Each 1% of volume changes a by 0.34% and c by 0.32%.", "The r²SCAN+rVV10 gap changes by +5 meV when squeezed and by −6 meV when stretched, so dE/d ln V is −0.28 eV and dE/dP is 6.7 meV per GPa.", "The least direct gap changes by −13 meV when squeezed and by +10 meV when stretched, so its dE/d ln V is 0.56 eV and its dE/dP is −13.3 meV per GPa.", "A slope of under 1 eV in the volume is within the method's error, so even its sign is unsure.", "The remaining notes are on the crystal's structure and ground state.", "At its size, the gap in r²SCAN+rVV10 is typically 20 to 40% too narrow, by our tests, and can be under half the real one."]}, "run_times": {"this_property": ["r²SCAN+rVV10 relaxation in a fixed cell, 5 runs (12 atoms, 150 k-points): from 15 s (1 step) to 27 s (4 steps) on 16 vCPUs (AMD EPYC), summing to 1.7 min.", "r²SCAN+rVV10 single point with band energies, 3 runs (12 atoms, 80 k-points, bands at 28 k-points): 9 to 11 s each on 16 vCPUs (AMD EPYC), summing to 30 s.", "Together these used 36 vCPU-minutes."]}}